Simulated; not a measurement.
{"formula": "Lu2Ge2O7", "space_group": "P-1", "property": "point defect", "of": {"defect": "F on O's site", "site": ["O", "2i", 0.3921, 0.1442, 0.2453]}, "method": {"name": "r²SCAN supercell at one k-point, searched from several starting structures in PBEsol, corrected for its size, and set against HSE06's band edges", "program": "VASP 6.6.1, with our DFT code for the band edges and the permittivity, and pydefect 0.10.1 for the correction"}, "notes": ["Only the nearest neighbours are listed, so longer bonds may be left out.", "The remaining notes are on the crystal's structure and ground state.", "The gap in r²SCAN is typically 20 to 30% too narrow, by our tests."], "caution": "Some of these results are doubtful; see the notes after them.", "structure": {"cell": {"a": 6.583, "b": 6.795, "c": 6.824, "alpha": 83.87, "beta": 63.16, "gamma": 82.19}, "sites": [["Lu", "2i", 0.2313, 0.4462, 0.2434], ["Lu", "2i", 0.2447, 0.8444, 0.8366], ["Ge", "2i", 0.2302, 0.9387, 0.3514], ["Ge", "2i", 0.298, 0.3336, 0.7299], ["O", "2i", 0.0385, 0.9008, 0.6403], ["O", "2i", 0.1369, 0.1613, 0.9271], ["O", "2i", 0.1435, 0.4632, 0.5959], ["O", "2i", 0.2555, 0.7657, 0.1692], ["O", "2i", 0.3516, 0.5114, 0.87], ["O", "2i", 0.3921, 0.1442, 0.2453], ["O", "2i", 0.4481, 0.7937, 0.4518]], "relaxed_in": "r²SCAN", "starting_structure": "a calculated one from the Open Quantum Materials Database"}, "values": {"stable_charges": null, "transition_levels": null, "formation_energy_with_fermi_level_at_valence_band_top_eV": null, "formation_energy_with_fermi_level_in_mid_gap_eV": null}, "ground_state": {"method": "r²SCAN", "program": "our DFT code", "energy_above_hull_meV_per_atom": 46, "magnetic_order": "none"}, "notes_on_the_results": {"notes": ["Charges from +1 to −3 were calculated, in a supercell of 88 atoms whose images lie 9.9 Å apart. There, at one mean-value k-point, away from Γ, VASP relaxed 22 defect structures with PBEsol, and then, with r²SCAN, the best at each charge that the defect held. A relaxation stops, often at its first step in the second functional, once it is predicted to gain under 4 meV more in the first or 8 meV in the second, and that gain is counted. One that runs out of steps may have up to 50 meV left. The size correction (after Kumagai and Oba) uses a static permittivity of 11.0 to 14.9 by axis. Of three sites it is on the one that is lowest at a charge of +1, by 0.04 and 0.62 eV in PBEsol. Its other charges were started only there, and on another site its levels may differ. Of the seven sites that O has, only three were calculated.", "The band edges are HSE06's, by our DFT code, 5.3 eV apart. Aligned by the mean electrostatic potential, HSE06's valence-band top lies 0.82 eV below r²SCAN's, and its conduction-band bottom 0.33 eV above r²SCAN's, whose gap is 4.15 eV with the supercell's settings. Unless it is said below, a deep level stays put while those edges move, so its depth changes by that edge's shift.", "The defect's levels aren't settled, since at a charge of −2 and −3 the whole cell rearranged. Started from the same rearrangement, the perfect supercell gains nothing that matters in PBEsol, so the rearrangement is the defect's own, and reaches too far for this cell.", "The study goes on without counting those runs of the defect, so none of the numbers below is settled. As the Fermi level rises through the gap, the defect's charge goes from +1 to −1, then −3. (+1/−1) lies 4.03 eV above the valence-band top and 1.28 eV below the conduction-band bottom. It takes more than one electron at once (negative U), and there the charge 0 lies 0.16 eV higher with its electron self-trapped (and its self-interaction taken out). (−1/−3) lies 5.22 eV above the valence-band top and 0.09 eV below the conduction-band bottom. It takes more than one electron at once (negative U), and there the charge −2 lies 0.53 eV higher. A missing state could only deepen the donor level.", "At a charge of +1, it has 1 Ge at 1.98 Å and 2 Lu at 2.33 Å, where O had 1 Ge at 1.76 Å and 2 Lu at 2.18 to 2.21 Å. At a charge of −1, it has 2 Lu at 2.20 to 2.26 Å, 1 Ge at 2.20 Å and 2 O at 2.53 to 2.63 Å, where O had 1 Ge at 1.76 Å, 2 Lu at 2.18 to 2.21 Å and 2 O at 2.63 to 2.80 Å, and one O atom has moved 1.8 Å away from the defect's site. At a charge of −3, it has 2 Lu at 2.05 to 2.13 Å, where O had 1 Ge at 1.76 Å and 2 Lu at 2.18 to 2.21 Å (of which 1 Ge is now 2.82 Å away), and lies 1.1 Å off the site, and 2 O atoms have moved 0.6 to 0.8 Å away from the defect's site.", "Formation energy, not settled: 0.29 eV with the Fermi level in mid-gap (−2.36 eV at the valence-band top and 0.21 eV at the conduction-band bottom), under the conditions of growth that favour the defect most, with chemical potentials, counted from the elements at 0 K, of −3.94 eV for F and −2.73 eV for O, in equilibrium with elemental Ge, solid GeO₂ from the Materials Project, solid Lu₆Ge₄O₁₇ from the Materials Project and solid Lu₃O₂F₅ from the Materials Project. Where the energy is below zero, the defect would form until it had moved the Fermi level. These energies put the crystal 5 meV per atom above its competing phases of other formulas, which is within the functional's error, so it is taken as level with them, which narrows the chemical potentials' range or fixes them.", "At a charge of 0 the defect can capture a hole from the valence-band top, which frees 4.18 eV. Its luminescence isn't settled, since its levels aren't, so these numbers are only for information. The atoms then move, by 3.7 amu^½ Å in mass-weighted distance, and give 1.91 eV to phonons, so the emission peaks at 2.27 eV. Of that relaxation, 0.34 eV is the correction for the cell's size, mostly for the ions' polarisation beyond it. The motion and its forces are only those within the cell. By the forces that set off that motion, the phonons' mean energy is 56 meV, and so the Huang–Rhys factor is 34. That makes the band 0.77 eV wide at half its height in the cold, and 0.86 eV at 300 K. The two states' parabolas cross 0.68 eV up, which is the classical barrier to capture without light. Any error in HSE06's gap passes into these energies. This capture is at the level (+1/0), 4.18 eV above the valence-band top and 1.12 eV below the conduction-band bottom. That isn't among the levels above, since the state at a charge of 0 misses being stable by 0.16 eV where it comes nearest. In that state the electron traps itself. 40% of its orbital is on one Ge, with 40% in all on four O and 8% on one F nearby. The Ge's 4 bonds to O, of 1.72 to 1.87 Å, lengthen by between 0.06 and 0.15 Å, and its bond to F, of 1.98 Å, lengthens by 0.37 Å.", "At a charge of −2 and −3 at least one starting structure didn't settle, or rearranged the whole cell, and is left out. That near the conduction-band bottom, and at so high a charge, (−1/−3) may not lie in the gap at all, given the error of the correction for the cell's size.", "These further numbers aren't settled. States at a charge of −2 and −3 aren't counted, since the whole cell rearranged. If they are counted, then by r²SCAN's own states, at +1, 0, −1, −2 and −3, without the trapped one, (+1/−2) lies 1.40 eV below the conduction-band bottom, and the uncounted state at a charge of −3 misses being stable by 1.07 eV.", "The remaining notes are on the crystal's structure and ground state.", "The crystal's relaxation began in space group P1 with 22 atoms in the primitive cell, and ended within 0.03 Å of the higher symmetry of space group P-1.", "The crystal lies 46 meV per atom above another structure of this formula, one built by analogy with a form of Ho₂Ge₂O₇, in space group Fd-3m.", "Another structure of this formula, a measured one (COD 1563634) in space group P4_12_12, lies 28 meV per atom below the crystal."], "on_the_method": {"known_error": "Twenty donors' levels were 0.15 eV from measured ones on average, but the seven deeper than 0.1 eV were 0.4 off and the worst 1.4; formation energies were 0.5 eV off for Schottky and Frenkel pairs, nearly all in halides, and a like calculation of neutral oxygen vacancies was 0.8 eV off."}}, "run_times": {"this_property": ["Our DFT code, r²SCAN single point (22 atoms, 36 k-points): 20 s on 4 vCPUs (AMD EPYC).", "Our DFT code, r²SCAN single point (22 atoms, 180 k-points): 25 s on 16 vCPUs (AMD EPYC).", "Our DFT code, HSE06 single point with band energies (22 atoms, 3×3×3 k-mesh, bands at 1 k-point): 1.9 min on 16 vCPUs (AMD EPYC).", "Our DFT code, r²SCAN single point with band energies (22 atoms, 80 k-points, bands at 4 k-points): 16 s on 16 vCPUs (AMD EPYC).", "Our DFT code, r²SCAN DFPT Γ-point phonons, permittivity and Born charges with their ground state (22 atoms, 36 k-points, further k-points of its own for the field's response): 54 s on 16 vCPUs (AMD EPYC).", "pydefect, finite-size charge corrections, 28 runs: 1 to 4 s each on 4 vCPUs, summing to 63 s.", "Its runs, timed or not, include those on the perfect crystal, and any on an element, but not those behind its hull of competing phases."]}}